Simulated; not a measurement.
{"film": "NiAl", "face": "NiAl(110)", "precursor": "Ni(acac)2", "co_reactants": ["Al(CH3CH(CH2)CH3)3"], "abbreviations": {"CH3CH(CH2)CH3": "isobutyl, C4H9", "Hacac": "acetylacetone (enol), C5H8O2", "acac": "acetylacetonate, C5H7O2"}, "about": "A calculated cycle of thermal atomic layer deposition (ALD), in growth on one face of the film itself, so it says nothing of nucleation on another material. Its values are calculated, and use a measurement only where they say so. The precursor and the process may never have been tried, and volatility wasn't calculated. * marks an adsorbed species, (g) a gas and (s) a solid. Formulas show which atoms are joined, and no multiple bonds.", "caveat": "In rev-vdW-DF2's tests of this slab with Cl, CO and an adatom, a finer k-mesh than the energies' moved an energy of adsorption by up to 0.02 eV (1.2%), a wider cell (where the site was the same) by 0.01 eV (1.1%), and more held layers by 0.04 eV (2.9%), where the percentages are of those energies' mean size.", "series": ["Thermal ALD on NiAl(110) with Al(CH3CH(CH2)CH3)3, in which the metal's precursor changes", "Thermal ALD on NiAl(110) from Ni(acac)2, in which the co-reactant changes", "Thermal ALD from Ni(acac)2 and Al(CH3CH(CH2)CH3)3, in which the film or its face changes"], "conditions": "Ni(acac)2 at 10 Pa for 2 s, then Al(CH3CH(CH2)CH3)3 at 100 Pa for 10 s, each followed by 5 s in vacuum.", "method": {"slab": "The slab was cut from the crystal at rev-vdW-DF2's lattice (a = 2.881 Å), and is 6.2 Å thick, with its lowest 50% of atoms held and Al and Ni outermost. In rev-vdW-DF2 it had the lowest surface energy of 8 endings of 5 low-index faces that aren't polar, each in its smallest cell, at chemical potentials midway between those of the film's equilibria with its two neighbouring solids.", "dft": "Plane-wave PAW DFT in our DFT code. Each adsorbed fragment and each step was calculated alone on a slab about 11 to 14 Å wide. Learned potentials proposed poses and paths, and rev-vdW-DF2 gave the structures and the adsorbates' harmonic vibrations. r²SCAN+rVV10, optB88-vdW and RPBE are single points on those. optB88-vdW is close kin to rev-vdW-DF2, so their agreement shows little. RPBE has no dispersion, and can leave a molecule unbound on those structures, which acts as a false barrier to its landing, so its kinetics means little for bulky precursors.", "network": "The steps were listed by rule: the loss of each ligand, the scissions of small fragments, chosen transfers of H and of ligands, and the ways to volatile products. A step outside that list may be faster. A metal complex or silane that any of our cycles doses is taken only in the pose in which it lands, even where a step makes it on the face. Some have a form that is lower by 0.2 to about 2 eV, so such a step can be far too slow. A larger ligand breaks down only by the one or two routes that a rough search with the learned potential PET-MAD found easiest, and takes H in one order. That choice matters: for one Ru precursor, adding other cycles' carbon fragments cut the growth 7 to 600 times, and the precursor's own deposition thousands of times. The co-reactant by itself runs on all this cycle's steps, which depend on the precursor's ligands, so its own deposit, and whether growth counts as self-limited, can differ greatly between cycles on one face.", "rates": "Harmonic transition-state theory, on the adsorbates' own modes less a saddle's lowest, with those under 50 cm⁻¹ raised to that, and ideal gases with their full entropy. There's no tunnelling, and equivalent paths count once. Diffusion and a molecule's landing in its adsorbed state are assumed to have no barrier. An atom joins or leaves a solid, with no barrier, as a bare adatom. On a flat face a lone one usually lies well above the solid, so the last ligand may leave more easily at a real step or island. A metal atom can also do so with one of the face's O, as at a kink, and in a further run with one halogen. Either can give etching, which may or may not be real. Where DFT's layers of a compound film's own elements, or of Al or Zn, gather into islands, atoms also pass straight between those and the solids, which can speed etching as well as growth, though a step's values are a lone adatom's. Other atoms first have to leave theirs.", "simulation": "Our own mean-field rate equations, with 15 sites a nm² and nothing fitted to measurements, ran from the clean face for up to 100 cycles. Residues can go on building up for thousands, so even a growth that isn't marked as still changing may later fall, or stop. By-products never return, one with a metal, Si or B but no C or H leaves no faster than its vapour pressure in that functional allows (where it isn't also a reactant, and the calculated solids and 100 Pa of O2 can make it up; RPBE's is often many powers of ten above the others', and can give false etching), and the face keeps its structure. In a cycle, residues stay on top and block the face, and a solid that their chemical potentials favour is only noted. The precursor was also run by itself, on the steps that all its cycles on this face share, and once more with its metal's carbides, nitrides, oxides and phosphides free to grow and one atomic layer of the film within reach. Any carbon of its own can also become graphite, with no barrier, in a third such run, and in no other. In those three its own O, and its N except on a nitride, are crowded as its other fragments are. No other solid has a surface of its own, so the model can miss the growth of an oxide that ends a real window. The cycles ended sooner only where they repeated exactly, or were very slow to integrate. Any others are marked as still changing if their deposit varied by over 5% plus 0.005 atoms a nm² in the last 30, unless they swing. A swing's mean can depend on the time steps. The metal and each calculated compound of the film's two elements can grow, with no barrier to nucleation or to mixing, though a bare metal atom reaches a compound only through its pure solid, and one atomic layer of the earlier film can react in each cycle, or in the whole of a reactant's run by itself. Many windows rest on that depth. Bare foreign adatoms that are under 1e-20 a site name no solid, unless the face also holds islands of them, or bare carbon chains.", "crowding": "A fragment's binding weakens as in DFT's layers of it, or of one with the same two or more atoms other than H, and steeply beyond the densest, which a small cell can make too sharp for a large ligand. Any other, and NH3, is raised by the layer's spreading pressure times its van der Waals footprint, and if it's volatile by at most its binding. Any attraction in DFT's layers is left out, unless single atoms gather into islands. A gas with a calculated vapour pressure counts as volatile above 1e-4 Pa, a sharp switch that can itself start or stop the growth. Only this cycle's own layers lend their curves, so another cycle on this face may crowd the same fragment differently. A molecule that may lie on top of the layer takes almost no room, so one that evaporates slowly can pile up past a layer. A metal complex's saddle is raised as its reactants are, and any other by the mean of its two sides. There are no hydrogen bonds between unlike species, so NH3 and H2O are hindered too much. In 5678 of our rev-vdW-DF2 calculations of a fragment or a saddle in a layer of another, made after this rule was chosen, the mean rise was 0.52 eV, and 0.80 eV by this rule, whose mean error was 0.50 eV (77% of the rises' mean size). 40% of those layers were of O, CO, Cl or F, and 75% on pure metals. A full layer can jam, since a step's products need their whole size in it, which can give a false lack of growth. Growth can be very sensitive to those sizes: making one residue 7% smaller cut one cycle's a hundredfold, and giving fragments that differ only in H their own sizes, in place of one, moved some onsets by over 200 K, in several functionals alike. The model also assumes that H crowds only H, that bare metal atoms crowd only each other, that a co-reactant's own O, N, halogen, Si, B, Al or Zn species crowd only each other (but for O beside a halide or oxide precursor), and that all the rest crowd each other. In DFT's layers those groups do crowd each other. The assumption stands in for a real layer's defects and for reactions on top of it, so the groups' amounts can add up to more than a real face holds. One further run has a single group. Where a layer was calculated in two cells, and its lone fragment binds more strongly in the wider one than in the narrower, that gain is left out, as is any smaller repulsion."}, "checks_against_measurements": ["This model missed our pass mark against published processes (70% of each outcome right, and temperatures within 50 K, better than guessing their median and 75% in order). So did an earlier version, whose cases guided its changes. It ran at its own doses, on flat faces, and is fitted to no case, but wasn't built blind to any. Growth counted, self-limited or not, at any temperature that the paper tried, unless one foreign solid stayed favoured. The figures are rev-vdW-DF2's. Its new cases are too few for a pass. Of 6 processes that grew the metal, it grew it in 3, but all of those are just old cases with one more dose. In 6 that grew an oxide or a nitride, it grew no metal, but nothing else either. For 7 precursors, its temperatures of decomposition were a mean 219 K from the published ones (42% of the absolute temperature; +162 K with its sign), or 120 K (23%; +40 K) if their carbon can become graphite, against 85 K for guessing their median. Many of the published ones are only upper bounds, and one is disputed. On the old cases, which are no test of the changes, it grew the metal in 19 of the 24 that did (RPBE in 4, and rev-vdW-DF2 in 2 if every adsorbate crowds every other), and wrongly in 3 of the 11 that didn't. It was off by 78 K (16%; +58 K) in 18 lowest reported temperatures of growth, against 47 K for guessing, and by 267 K (50%; +255 K) in 8 of decomposition, or 126 K (24%; +37 K) with graphite, against 86 K. Temperatures outside 50 to 650 °C count as those ends, and without graphite 9 of the 15 precursors didn't decompose below 650 °C. Most of the processes that grew the metal burn the ligands of Ru, Rh or Ir, and none confirms the model's growth from a chloride, or of a silicide or an aluminide.", "Against the tabulated enthalpies of 26 whole reactions of 12 precursors (halides, carbonyls and RuO₄), for each molecule of precursor, the mean absolute error was 1.57 eV (47% of the mean size) in rev-vdW-DF2, 1.59 (47%) in r²SCAN+rVV10, 1.94 (57%) in optB88-vdW and 1.76 (52%) in RPBE. Every one was too far uphill in every method, so the methods' spread doesn't show this error. VASP repeated three of them in all but RPBE, and was a further 0.05 to 0.36 eV uphill (2% to 13% of the error). In rev-vdW-DF2, 93 differences between them of over 0.3 eV (5.1 on average) were 15% off, and 95% had the right sign. So rev-vdW-DF2 missed our pass mark (0.5 eV and 15%). For 3 that burn two precursors' ligands, the mean absolute error was 5.53 eV (8.9% of the mean size) in rev-vdW-DF2, 4.46 (7.1%) in r²SCAN+rVV10, 5.67 (9.1%) in optB88-vdW and 4.88 (7.8%) in RPBE. So rev-vdW-DF2 missed our pass mark (the same).", "Against 15 barriers of small molecules on Ru, Rh, Ir and NiAl, derived from measurements (three are those of functionals that match molecular beams, one of them RPBE), the mean absolute error was 0.41 eV (46% of the mean size) in rev-vdW-DF2, 0.50 (55%) in r²SCAN+rVV10, 0.35 (39%) in optB88-vdW and 0.16 (18%) in RPBE. On average rev-vdW-DF2 put the 7 from the gas 0.56 eV (77%) too low, the 5 splittings on the surface 0.29 eV (31%) too low and the 3 recombinations 0.28 eV (22%) too high. In rev-vdW-DF2, 29 differences between them of over 0.2 eV (0.87 on average) were 58% off, and 86% had the right sign. So rev-vdW-DF2 missed our pass mark (0.2 eV and 25%, with differences under 50% off and 85% right in sign). RPBE met it. Trends between faces are barely tested. No measured case had a halogen, a precursor or a large ligand, or was on Mo or a silicide.", "Against 9 binding energies of H, O and small molecules on Ru, Rh and Ir, derived from measurements, the mean absolute error was 0.33 eV (29% of the mean size) in rev-vdW-DF2, 0.49 (43%) in r²SCAN+rVV10, 0.33 (29%) in optB88-vdW and 0.29 (25%) in RPBE. In rev-vdW-DF2, all of them were too strong. RPBE's error is mostly that of NH₃ and two alkanes, which it binds too weakly or not at all. In rev-vdW-DF2, 7 differences between them of over 0.2 eV (0.61 on average) were 25% off, and 100% had the right sign. So rev-vdW-DF2 missed our pass mark (0.2 eV and 25%, with differences under 50% off and 85% right in sign). Trends between faces are barely tested. No measured case had a halogen, a precursor or a large ligand, or was on Mo or a compound."], "this_network": {"fragments": 76, "steps": {"with a saddle": 101, "with no saddle on their lowest proposed path": 3, "with an estimated top": 2, "dropped, since a fragment of theirs falls apart by itself": 1}, "layers": 14}, "how_steps_are_given": "Each functional's list is the reaction energy and the barrier (electronic, in eV), and log10 of the rate constant per second at 200, 300 and 400 °C. All are for the bare face, and count from reactants that lie apart, so crowding changes them. A rate is the constant times each reactant's coverage, and a landing's is for one site at its dose's pressure. The bonds and the prefactor are rev-vdW-DF2's, and the prefactor goes with the electronic barrier at 300 °C. The lists of fastest steps rank only scissions, chosen transfers and desorption, and not additions or most other reverse steps, which may be faster.", "cycle": {"simulation": "rev-vdW-DF2's at 150 °C", "outcome": "self-limited growth, off the film's composition, with solid C favoured", "its mean cycle's balance for each Ni atom, to two figures, without traces but with side reactions, which an endless supply of gas can make huge": "1.9 Al(CH3CH(CH2)CH3)3(g) + Ni(acac)2(g) → Ni(s) + 2 Al(CH3CH(CH2)CH3)2(acac)(g) + 0.054 CH3CCC(CH3)O(g) + 1.9 CH3C(CH2)CH3(g) + 0.99 H2(g)", "route": "One closed route along that cycle's net flows, for one unit of Ni. Others run beside it, so its net reaction needn't be the balance.", "net": {"reaction": "2 Al(CH3CH(CH2)CH3)3(g) + Ni(acac)2(g) → Ni(s) + 2 Al(CH3CH(CH2)CH3)2(acac)(g) + 2 CH3C(CH2)CH3(g) + H2(g)", "electronic energy, and free energy at 200, 300 and 400 °C with each gas at 1 bar, in eV": {"rev-vdW-DF2": [-3.08, -4.65, -4.92, -5.2], "r²SCAN+rVV10": [-3.01, -4.57, -4.85, -5.12], "optB88-vdW": [-3.14, -4.7, -4.98, -5.25], "RPBE": [-2.96, -4.53, -4.8, -5.08]}, "agreement": "The functionals agree on the sign at 300 °C, where they differ by up to 0.18 eV, or 4% of its mean size.", "by_other_methods": {"about": "Enthalpy at 298 K, partly from measurement. The gases and the solid's free atoms are in each method, in Gaussians, with rev-vdW-DF2's vibrations. The atoms condense by their elements' measured enthalpies of sublimation (CRC Handbook, 2000), and a compound forms from its elements in rev-vdW-DF2. It has no spin–orbit coupling, whose lowering of a heavy atom would put deposition further downhill. No rate or simulation uses it. Against the tabulated enthalpies of 12 reductions of gaseous halides and oxides by H₂, the mean absolute error was 0.46 eV (20% of the mean size) in ωB97M-V, 0.55 (23%) in ωB97M(2) and 0.35 (15%) in CCSD(T). So ωB97M-V missed our pass mark (0.5 eV and 15%). On the 26 reactions by which the slabs' methods were checked, the mean absolute error was 0.72 eV (21% of the mean size) in ωB97M-V, 0.85 (25%) in ωB97M(2) and 0.32 (9.4%) in CCSD(T). On the 3 that burn ligands, the mean absolute error was 1.68 eV (2.7% of the mean size) in ωB97M-V, 1.68 (2.7%) in ωB97M(2) and 0.32 (2.1%) in CCSD(T) (on the 1 that gave a value). No scored case had Rh or Ir. The double hybrid ωB97M(2) can break down on Ni and Co complexes: it gives 4.0 eV for Ni(CO)4 → Ni + 4 CO, over twice CCSD(T)'s 1.9. No scored case had Co.", "enthalpy_at_25_°C_eV": {"CCSD(T)": -3.23, "ωB97M-V": -3.59, "ωB97M(2)": -2.85}}}, "doses": [{"dose": "Ni(acac)2", "sum": "Ni(acac)2(g) + 2 Al(CH3CH(CH2)CH3)* → Ni(s) + 2 Al(CH3CH(CH2)CH3)(acac)*", "steps": [{"step": "Ni(acac)2(g) → Ni(acac)2*", "rev-vdW-DF2": [-1.77, 0.0, 3.7, 3.7, 3.6], "r²SCAN+rVV10": [-2.35, 0.0, 3.7, 3.7, 3.6], "optB88-vdW": [-2.03, 0.0, 3.7, 3.7, 3.6], "RPBE": [0.06, 0.06, -2.0, -1.8, -1.6]}, {"step": "Ni(acac)2* → Ni(acac)* + acac*", "note": "Its lowest proposed path had no saddle. Any further barrier is the height of a pose on that path over the lowest one.", "rev-vdW-DF2": [-0.66, 0.27, 10.7, 11.3, 11.7], "r²SCAN+rVV10": [-0.26, 0.33, 10.1, 10.8, 11.2], "optB88-vdW": [-0.64, 0.24, 11.0, 11.5, 11.9], "RPBE": [-0.87, 0.38, 9.5, 10.3, 10.8], "log10_prefactor": 13.6}, {"step": "Ni(acac)* → Ni* + acac*", "rev-vdW-DF2": [0.27, 6.1, 7.3, 8.2], "r²SCAN+rVV10": [0.62, 1.03, 2.3, 4.2, 5.5], "optB88-vdW": [0.2, 0.6, 6.9, 7.9, 8.7], "RPBE": [0.46, 0.93, 3.3, 5.0, 6.2], "bonds_at_the_saddle": "Ni–O 2.27 Å", "log10_prefactor": 13.2}, {"step": "Al(CH3CH(CH2)CH3)* + acac* → Al(CH3CH(CH2)CH3)(acac)*", "times": "2", "note": "Its top is the highest of several saddles.", "rev-vdW-DF2": [-0.93, 0.1, 10.9, 11.0, 11.1], "r²SCAN+rVV10": [-0.9, 0.2, 9.7, 10.1, 10.3], "optB88-vdW": [-0.96, 0.1, 10.8, 11.0, 11.1], "RPBE": [-0.72, 0.35, 8.2, 8.8, 9.2], "bonds_at_the_saddle": "Al–O 2.57 Å", "log10_prefactor": 11.8}, {"step": "Ni* → Ni(s)", "reaction_energy_eV": {"rev-vdW-DF2": -0.96, "r²SCAN+rVV10": -1.2, "optB88-vdW": -0.92, "RPBE": -0.87}}]}, {"dose": "Al(CH3CH(CH2)CH3)3", "sum": "2 Al(CH3CH(CH2)CH3)3(g) + 2 Al(CH3CH(CH2)CH3)(acac)* → 2 Al(CH3CH(CH2)CH3)2(acac)(g) + 2 Al(CH3CH(CH2)CH3)* + 2 CH3C(CH2)CH3(g) + H2(g)", "steps": [{"step": "Al(CH3CH(CH2)CH3)3(g) → Al(CH3CH(CH2)CH3)3*", "times": "2", "rev-vdW-DF2": [-1.25, 0.0, 4.8, 4.7, 4.7], "r²SCAN+rVV10": [-1.38, 0.0, 4.8, 4.7, 4.7], "optB88-vdW": [-1.36, 0.0, 4.8, 4.7, 4.7], "RPBE": [0.62, 0.62, -8.0, -6.7, -5.7]}, {"step": "Al(CH3CH(CH2)CH3)3* → Al(CH3CH(CH2)CH3)2* + CH3CH(CH2)CH3*", "times": "2", "rev-vdW-DF2": [-0.3, 0.08, 11.7, 11.8, 11.9], "r²SCAN+rVV10": [-0.39, 0.05, 12.0, 12.1, 12.1], "optB88-vdW": [-0.25, 0.13, 11.2, 11.4, 11.5], "RPBE": [-0.35, 0.24, 10.0, 10.4, 10.7], "bonds_at_the_saddle": "Al–C 2.82 Å", "log10_prefactor": 12.5}, {"step": "Al(CH3CH(CH2)CH3)2* → Al(CH3CH(CH2)CH3)* + CH3CH(CH2)CH3*", "times": "2", "rev-vdW-DF2": [0.37, 0.48, 6.7, 7.6, 8.2], "r²SCAN+rVV10": [0.24, 0.39, 7.7, 8.4, 8.9], "optB88-vdW": [0.46, 0.54, 6.1, 7.1, 7.8], "RPBE": [0.24, 0.57, 5.9, 6.9, 7.6], "bonds_at_the_saddle": "Al–C 3.13 Å", "log10_prefactor": 11.8}, {"step": "Al(CH3CH(CH2)CH3)(acac)* + CH3CH(CH2)CH3* → Al(CH3CH(CH2)CH3)2(acac)*", "times": "2", "rev-vdW-DF2": [0.2, 0.9, 0.8, 2.4, 3.6], "r²SCAN+rVV10": [0.15, 0.94, 0.3, 2.0, 3.2], "optB88-vdW": [0.17, 0.82, 1.5, 3.0, 4.1], "RPBE": [0.89, 1.54, -6.1, -3.2, -1.3], "bonds_at_the_saddle": "Al–C 2.63 Å", "log10_prefactor": 10.3}, {"step": "Al(CH3CH(CH2)CH3)2(acac)* → Al(CH3CH(CH2)CH3)2(acac)(g)", "times": "2", "rev-vdW-DF2": [1.21, 1.21, 8.7, 10.9, 12.4], "r²SCAN+rVV10": [1.45, 1.45, 6.0, 8.7, 10.6], "optB88-vdW": [1.32, 1.32, 7.5, 9.9, 11.6], "RPBE": [-1.4, 0.0, 13.0, 13.1, 13.1], "log10_prefactor": 21.5}, {"step": "CH3CH(CH2)CH3* → CH3C(CH2)CH3* + H*", "times": "2", "rev-vdW-DF2": [-0.07, 0.66, 7.2, 8.3, 9.0], "r²SCAN+rVV10": [-0.09, 0.73, 6.5, 7.6, 8.5], "optB88-vdW": [-0.07, 0.66, 7.2, 8.2, 8.9], "RPBE": [-0.14, 0.74, 6.3, 7.5, 8.3], "bonds_at_the_saddle": "C–H 1.66 Å", "log10_prefactor": 14.0}, {"step": "CH3C(CH2)CH3* → CH3C(CH2)CH3(g)", "times": "2", "rev-vdW-DF2": [0.49, 0.49, 11.0, 11.7, 12.2], "r²SCAN+rVV10": [0.55, 0.55, 10.4, 11.2, 11.8], "optB88-vdW": [0.57, 0.57, 10.2, 11.1, 11.7], "RPBE": [-0.18, 0.0, 13.0, 13.1, 13.1], "log10_prefactor": 16.1}, {"step": "2 H* → H2*", "note": "Its top is the highest of several saddles.", "rev-vdW-DF2": [0.57, 0.78, 5.4, 6.9, 7.9], "r²SCAN+rVV10": [0.86, 0.87, 4.4, 6.1, 7.3], "optB88-vdW": [0.44, 0.78, 5.5, 7.0, 8.0], "RPBE": [0.36, 0.74, 5.8, 7.3, 8.3], "bonds_at_the_saddle": "H–H 1.26 Å", "log10_prefactor": 13.8}, {"step": "H2* → H2(g)", "rev-vdW-DF2": [0.04, 0.04, 11.8, 11.7, 11.6], "r²SCAN+rVV10": [0.04, 0.04, 11.8, 11.7, 11.6], "optB88-vdW": [0.05, 0.05, 11.6, 11.6, 11.5], "RPBE": [-0.01, 0.0, 12.3, 12.1, 11.9], "log10_prefactor": 12.0}]}]}, "competing_reactions": {"fastest_steps_of_each_reactant_and_ligand": {"Ni(acac)2*": [{"step": "Ni(acac)2* → Ni(acac)* + acac*", "values": "as above"}, {"step": "Ni(acac)2* + H* → Ni(acac)* + Hacac*", "note": "Its top isn't a converged saddle, but is held where a learned potential's was.", "rev-vdW-DF2": [0.13, 0.79, 2.8, 4.5, 5.7], "r²SCAN+rVV10": [0.53, 1.47, -4.4, -1.4, 0.6], "optB88-vdW": [0.3, 0.83, 2.4, 4.1, 5.4], "RPBE": [0.54, 1.06, -0.1, 2.1, 3.6], "log10_prefactor": 11.5}, {"step": "Ni(acac)2* → Ni(acac)2(g)", "rev-vdW-DF2": [1.77, 1.77, -0.8, 2.4, 4.6], "r²SCAN+rVV10": [2.35, 2.35, -6.9, -2.7, 0.3], "optB88-vdW": [2.03, 2.03, -3.6, 0.1, 2.6], "RPBE": [-0.06, 0.0, 13.0, 13.1, 13.1], "log10_prefactor": 17.9}], "Al(CH3CH(CH2)CH3)3*": [{"step": "Al(CH3CH(CH2)CH3)3* → Al(CH3CH(CH2)CH3)2* + CH3CH(CH2)CH3*", "values": "as above"}, {"step": "Al(CH3CH(CH2)CH3)3* → Al(CH3CH(CH2)CH3)3(g)", "rev-vdW-DF2": [1.25, 1.25, 5.8, 8.0, 9.6], "r²SCAN+rVV10": [1.38, 1.38, 4.4, 6.9, 8.6], "optB88-vdW": [1.36, 1.36, 4.6, 7.0, 8.7], "RPBE": [-0.62, 0.0, 13.0, 13.1, 13.1], "log10_prefactor": 19.0}], "acac*": [{"step": "acac* → CH3C(O)CC(CH3)O* + H*", "rev-vdW-DF2": [-0.05, 0.6, 7.0, 7.9, 8.5], "r²SCAN+rVV10": [-0.19, 0.53, 7.8, 8.5, 9.1], "optB88-vdW": [0.07, 0.75, 5.4, 6.6, 7.4], "RPBE": [0.21, 0.84, 4.4, 5.8, 6.7], "bonds_at_the_saddle": "C–H 1.59 Å", "log10_prefactor": 13.2}, {"step": "acac* → CH3CCHC(CH3)O* + O*", "rev-vdW-DF2": [-0.13, 0.59, 5.8, 6.7, 7.4], "r²SCAN+rVV10": [-0.24, 0.52, 6.5, 7.3, 7.9], "optB88-vdW": [-0.11, 0.58, 5.9, 6.9, 7.5], "RPBE": [0.7, 1.25, -1.3, 0.9, 2.5], "bonds_at_the_saddle": "C–O 2.04 Å", "log10_prefactor": 11.9}], "CH3CH(CH2)CH3*": [{"step": "CH3CH(CH2)CH3* → CH3C(CH2)CH3* + H*", "values": "as above"}, {"step": "CH3CH(CH2)CH3* → CH3CH(CH)CH3* + H*", "rev-vdW-DF2": [0.29, 0.74, 6.2, 7.4, 8.2], "r²SCAN+rVV10": [0.16, 0.68, 6.9, 8.0, 8.7], "optB88-vdW": [0.38, 0.83, 5.2, 6.6, 7.5], "RPBE": [0.46, 0.9, 4.5, 6.0, 7.0], "bonds_at_the_saddle": "C–H 1.82 Å", "log10_prefactor": 13.9}]}, "the_precursor_alone": {"about": "One dose and purge of the precursor on the clean face at 400 °C, in rev-vdW-DF2's simulation.", "gases_given_off_less_taken_up_per_nm2": {"H2(g)": 4.3, "CH3CCH(g)": 1.5, "Ni(acac)2(g)": -1.4, "CH3CCC(CH3)O(g)": 0.63, "C2H2(g)": 0.22}, "left_on_each_nm2": {"O*": 5.0, "C2*": 1.3}, "one_of_its_routes": "3/2 NiAl(s) + Ni(acac)2(g) → 1/2 Ni5Al3(s) + 2 CH3CCC(CH3)O(g) + H2(g) + 2 O*", "steps": [{"step": "Ni(acac)2(g) → Ni(acac)2*", "values": "as above"}, {"step": "Ni(acac)2* → Ni(acac)* + acac*", "values": "as above"}, {"step": "Ni(acac)* → Ni* + acac*", "values": "as above"}, {"step": "acac* → CH3C(O)CC(CH3)O* + H*", "times": "2", "values": "as above"}, {"step": "CH3C(O)CC(CH3)O* → CH3CCC(CH3)O* + O*", "times": "2", "rev-vdW-DF2": [-0.26, 0.65, 6.2, 7.3, 8.1], "r²SCAN+rVV10": [-0.39, 0.66, 6.2, 7.3, 8.1], "optB88-vdW": [-0.27, 0.68, 6.0, 7.1, 7.9], "RPBE": [0.07, 0.99, 2.7, 4.4, 5.6], "bonds_at_the_saddle": "C–O 1.81 Å", "log10_prefactor": 13.1}, {"step": "CH3CCC(CH3)O* → CH3CCC(CH3)O(g)", "times": "2", "rev-vdW-DF2": [2.66, 2.66, -8.1, -3.3, 0.1], "r²SCAN+rVV10": [2.99, 2.99, -11.6, -6.1, -2.3], "optB88-vdW": [2.63, 2.63, -7.7, -3.0, 0.4], "RPBE": [1.26, 1.26, 6.9, 9.1, 10.7], "log10_prefactor": 20.2}, {"step": "2 H* → H2*", "values": "as above"}, {"step": "H2* → H2(g)", "values": "as above"}, {"step": "Ni* → Ni(s)", "values": "as above"}, {"step": "5/2 NiAl(s) → 1/2 Ni5Al3(s) + Al*", "times": "3/5", "reaction_energy_eV": {"rev-vdW-DF2": 1.19, "r²SCAN+rVV10": 1.42, "optB88-vdW": 1.12, "RPBE": 1.33}}, {"step": "2/3 Ni(s) + Al* → 1/3 Ni2Al3(s)", "times": "3/2", "reaction_energy_eV": {"rev-vdW-DF2": -1.22, "r²SCAN+rVV10": -1.33, "optB88-vdW": -1.2, "RPBE": -1.33}}, {"step": "5/9 Ni2Al3(s) → 2/9 Ni5Al3(s) + Al*", "times": "9/10", "reaction_energy_eV": {"rev-vdW-DF2": 0.91, "r²SCAN+rVV10": 1.05, "optB88-vdW": 0.9, "RPBE": 1.02}}]}, "by_thermodynamics": {"about": "Each reactant's most favourable overall reaction by itself or with the film, whatever its rate, among the calculated solids and this network's gases, by rev-vdW-DF2's free energy at 300 °C.", "Ni(acac)2": {"reaction": "49/6 NiAl(s) + Ni(acac)2(g) → 11/6 Ni5Al3(s) + 4/3 Al2O3(s) + 13/2 C(s) + 7/2 CH4(g)", "electronic energy, and free energy at 200, 300 and 400 °C with each gas at 1 bar, in eV": {"rev-vdW-DF2": [-14.04, -14.95, -15.09, -15.22], "r²SCAN+rVV10": [-14.56, -15.47, -15.61, -15.74], "optB88-vdW": [-14.87, -15.79, -15.92, -16.05], "RPBE": [-11.12, -12.04, -12.17, -12.3]}, "agreement": "The functionals agree on the sign at 300 °C, where they differ by up to 3.75 eV, or 26% of its mean size."}, "Al(CH3CH(CH2)CH3)3": {"reaction": "2 NiAl(s) + Al(CH3CH(CH2)CH3)3(g) → Ni2Al3(s) + 21/4 C(s) + 27/4 CH4(g)", "electronic energy, and free energy at 200, 300 and 400 °C with each gas at 1 bar, in eV": {"rev-vdW-DF2": [-3.13, -6.94, -7.64, -8.32], "r²SCAN+rVV10": [-3.15, -6.96, -7.66, -8.35], "optB88-vdW": [-3.13, -6.94, -7.64, -8.32], "RPBE": [-3.36, -7.17, -7.88, -8.56]}, "agreement": "The functionals agree on the sign at 300 °C, where they differ by up to 0.24 eV, or 3% of its mean size."}}, "decomposition_in_the_gas": {"method": "Single points in Gaussian bases in our DFT code, on PBE0-D3(BJ) structures, for the single steps that a search with the learned potential OrbMol-v2 found likeliest. Saddles have transition-state theory's rates, and bonds that break without one a ceiling, from rejoining at every collision. The rates are for 10 Pa of the vapour in 100 Pa of N2, and are forward ones alone, so less is lost where the products rejoin. Surfaces, chains and routes of several steps aren't counted, and can be far faster. Against 5 measured rates of silanes' and aluminium alkyls' eliminations at high pressure, the rates were off by a mean factor of 18.1 in ωB97M-V, 19.8 in PBE0-D3(BJ) and 86.0 in r²SCAN-D4. As free-energy barriers, in ωB97M-V, 8 differences between them of over 0.2 eV (0.68 on average) were 29% off, and 100% had the right sign. So ωB97M-V missed our pass mark (tenfold, with differences under 50% off and 85% right in sign). No transition metal's rate was checked, nor the slowing at low pressure. These rates aren't in the simulation.", "Ni(acac)2": {"fastest_at_400_°C": "Ni(acac)2 → Ni(acac)(CH3) + CH3C(O)CHCO", "doubts": ["Some of these results are doubtful; see the notes after them."], "log10 of a ceiling on the calculated channels' forward rate per second at 200, 300 and 400 °C": {"ωB97M-V": [-10.2, -6.0, -3.0], "PBE0-D3(BJ)": [-9.4, -5.3, -2.4], "r²SCAN-D4": [-10.0, -4.3, -0.3], "ωB97M(2)": [-12.4, -6.2, -1.9], "CCSD(T)": [-10.5, -4.7, -0.6]}, "notes_on_the_results": {"doubts": ["The fastest channel, Ni(acac)2 → Ni(acac)(CH3) + CH3C(O)CHCO, needs a change of spin, so its real rate may be lower by many powers of ten.", "ωB97M-V's barrier of Ni(acac)2 → Ni(acac)(CH3) + CH3C(O)CHCO is 31 kJ/mol above CCSD(T)'s 192 (both electronic), so the main value is unsure."]}}, "Al(CH3CH(CH2)CH3)3": {"fastest_at_400_°C": "Al(CH3CH(CH2)CH3)3 → AlH(CH3CH(CH2)CH3)2 + CH3C(CH2)CH3", "doubts": ["Some of these results are doubtful; see the notes after them."], "log10 of the calculated channels' forward rate per second at 200, 300 and 400 °C": {"ωB97M-V": [1.4, 3.6, 5.1], "PBE0-D3(BJ)": [2.2, 4.3, 5.7], "r²SCAN-D4": [3.6, 5.4, 6.4], "ωB97M(2)": [1.1, 3.3, 4.9], "CCSD(T)": [1.1, 3.3, 4.9]}, "notes_on_the_results": {"doubts": ["This molecule is one of the check's. At 140 °C and high pressure, ωB97M-V's rate for single molecules is 280 times too fast."]}}}}, "simulated_growth": {"about": "Simulated every 25 °C. Growth is the metal's atoms a nm² in the last cycle, and counts from 0.15. It's unlimited, as in chemical vapour deposition, if it's over 30 or if a dose of the precursor by itself still deposits over a quarter as much after 200 to 1,900 s of it, on the shared steps, which lack any traps or routes that this cycle's add. That deposit may then still be changing, by tenfold or more. What one reactant deposits otherwise is named at about that share, and etching is a net loss of the metal. Such rates assume an endless supply of gas. Self-limited growth needn't be saturated, since the cycle may clear the residues that stop a reactant by itself. A window is where growth is self-limited, the metal's share of the deposit is within 9 at.% of the film's, the precursor doesn't go on depositing with its residues, and no foreign solid is named. One is named only if it's favoured at the end of every dose (in unlimited growth, of the precursor's), among the elements and the incomplete set of compounds, nearly all binary, that were calculated. The face also has to hold over one atom a nm² of each of its foreign elements, even if only in whole ligands, so a solid may be favoured within a window too. Of several, the one that gains most for each of its atoms is named, though another may be more stable. Where the cycles swing, and no solid passes that test in all of them, one that passes it in over half of them is named. Wherever growth passed those tests as self-limited, up to five cycles were also run with the precursor's dose 100 times as long, and likewise with that of any co-reactant with Al or Zn. The precursor's part of a deposit is its metal, and that co-reactant's is all the rest. Unless that part was then under 4.5 atoms a nm², or under 7.5 times the usual growth, whole runs followed with the dose 10 and 100 times as long, and one that swings gives its mean. A rise from one length to the next is steep if each usual dose's length adds over 0.15 atoms a nm², and over a quarter of the usual growth. Growth doesn't count as self-limited where that part passes 45 atoms a nm² (80 for the precursor on a metal, with a co-reactant of Si or B, or with one of Al or Zn where the precursor alone deposits under 0.15) with or after a steep rise, even if it then levels off. Where the hundredfold dose gave under 45, but over 13.5 and over 22.5 times the usual growth, a dose 1,000 times as long was run too, which counts only if its own rise is steep. All those runs start from the clean face, which a longer dose can poison sooner, so a rise can be missed. The amounts are given up to 400 °C, and not for the further runs. All four functionals put every checked deposition from a halide, a carbonyl or RuO4 too far uphill, by about half of its enthalpy's mean size, so a lack of growth, or etching, may be false even where they agree.", "doubt": "The precursor's carbon has no sink in the model's main runs, so any that stays shuts the face, and limits the growth by assumption. A lack of deposition by the precursor alone, or a window's upper end, is therefore no sign that it's stable. In the other limit, if its carbon can also become graphite with no barrier, which may be too easy, the precursor alone still stops up to 650 °C in rev-vdW-DF2. Other residues, or fragments that don't reach bare C, can still shut the face, so that is no sign of stability either. At 125 to 150 °C in rev-vdW-DF2 the cycles don't settle, but swing, and their mean is given. Such swings need the model's uniform layer, and may not be real.", "rev-vdW-DF2": {"outcomes": {"50 to 125 °C": "no growth of NiAl, with solid C favoured", "150 °C": "self-limited growth, off the film's composition, with solid C favoured", "175 to 200 °C": "no growth of NiAl, with solid C favoured", "225 to 250 °C": "no growth of NiAl, with solid Al2O3 favoured", "275 to 300 °C": "no growth of NiAl, with solid C favoured", "325 to 450 °C": "no growth of NiAl, with solid Al2O3 favoured", "475 to 525 °C": "the cycles deposit an excess of the co-reactant's metal, with solid Al2O3 favoured", "550 °C": "the cycles deposit an excess of the co-reactant's metal, with solid C favoured", "575 to 625 °C": "no growth of NiAl, with solid C favoured; the co-reactant by itself, from the clean face, goes on depositing its own metal", "650 °C": "the cycles deposit an excess of the co-reactant's metal, with solid C favoured; the co-reactant by itself, from the clean face, goes on depositing its own metal"}, "°C": [100, 150, 200, 250, 300, 350, 400], "Ni in a cycle": [0.015, 0.24, 0, 0, 0, 0, 0], "Al in a cycle": [0, 0, 0, 0, 0, 0, 0], "Ni from the precursor alone, with no sink for its carbon": [0, 0.018, 0, 0, 0, 0, 0], "Ni from the precursor alone, if its residues can form solids, and its carbon graphite, with no barrier": [0, 0.019, 0, 0, 0, 0, 0], "atoms from Al(CH3CH(CH2)CH3)3 alone, in one dose after a long exposure of the clean face": [0, 0, 0.021, 0.021, 0.015, 0.055, 0.02], "still_changing_in_the_last_cycle": "450 to 575 °C", "where_the_layer_swings_from_cycle_to_cycle_so_that_the_last_ones'_mean_is_given": "125 to 150 °C", "C left in broken ligands by its first dose": [11, 9.0, 7.5, 5.0, 5.5, 5.7, 5.9], "at_125_°C_where_the_cycles_give_no_growth": {"left_on_each_nm2": {"O*": 4.7, "CH3CCCCH3*": 1.5, "Al(CH3CH(CH2)CH3)(acac)*": 0.96, "Al(CH3CH(CH2)CH3)*": 0.83}}}, "r²SCAN+rVV10": {"outcomes": {"50 to 425 °C": "no growth of NiAl, with solid C favoured", "450 to 600 °C": "no growth of NiAl, with solid Al2O3 favoured", "625 to 650 °C": "no growth of NiAl, with solid C favoured"}, "°C": [100, 150, 200, 250, 300, 350, 400], "Ni in a cycle": [0, 0.02, 0, 0, 0, 0, 0], "Al in a cycle": [0, 0, 0, 0, 0, 0, 0], "Ni from the precursor alone, with no sink for its carbon": [0, 0, 0, 0, 0, 0, 0], "Ni from the precursor alone, if its residues can form solids, and its carbon graphite, with no barrier": [0, 0, 0, 0, 0.027, 0, 0], "still_changing_in_the_last_cycle": "75, 150, 500 and 575 to 650 °C", "earlier_cycles_that_did_grow_where_the_last_doesn't,_if_ten_or_more": {"75 °C": 33, "100 °C": 13, "175 °C": 15, "200 °C": 12}, "C left in broken ligands by its first dose": [9.8, 11, 9.9, 7.3, 7.7, 7.6, 7.4], "at_400_°C_where_the_cycles_give_no_growth": {"left_on_each_nm2": {"O*": 6.0, "Al(CH3CH(CH2)CH3)*": 3.2, "Al*": 2.5, "CCCHCC*": 1.9}}}, "optB88-vdW": {"outcomes": {"50 °C": "no growth of NiAl, with solid Al2O3 favoured", "75 °C": "no growth of NiAl, with solid C favoured", "100 to 225 °C": "self-limited growth, off the film's composition, with solid C favoured", "250 °C": "growth, off the film's composition, with solid C favoured; the co-reactant by itself, from the clean face, goes on depositing its own metal", "275 °C": "growth, with solid C favoured; the co-reactant by itself, from the clean face, goes on depositing its own metal", "300 to 575 °C": "no growth of NiAl, with solid Al2O3 favoured; the co-reactant by itself, from the clean face, goes on depositing its own metal", "600 to 650 °C": "the cycles deposit an excess of the co-reactant's metal, with solid C favoured; the co-reactant by itself, from the clean face, goes on depositing its own metal"}, "°C": [100, 150, 200, 250, 300, 350, 400], "Ni in a cycle": [0.54, 0.83, 1.1, 1.2, 0, 0, 0], "Al in a cycle": [0, 0, 0, 0.25, 0, 0, 0], "Ni from the precursor alone, with no sink for its carbon": [0, 0.011, 0, 0, 0, 0, 0], "Ni from the precursor alone, if its residues can form solids, and its carbon graphite, with no barrier": [0, 0.017, 0, 0, 0, 0.0084, 0], "atoms from Al(CH3CH(CH2)CH3)3 alone, in one dose after a long exposure of the clean face": [0, 0, 0.017, 0.37, 5.3, 8.0, 21], "still_changing_in_the_last_cycle": "75 to 150 °C", "C left in broken ligands by its first dose": [9.8, 9.5, 7.4, 5.0, 6.0, 6.9, 7.1], "at_75_°C_where_the_cycles_give_no_growth": {"left_on_each_nm2": {"O*": 5.0, "CH3CCCCH3*": 1.9, "Al(CH3CH(CH2)CH3)2*": 1.7, "Ni*": 0.15}, "most_limiting_step": "Ni(acac)2* → Ni(acac)* + acac*, in the dose and purge of Ni(acac)2. Its barrier on the bare face is 0.24 eV. Made ten times faster both ways, it raises the growth a few cycles later from 0.13 to 0.73, the most of 8 tried that pile up no residue. Over the last 20 of 200 more cycles the mean growth is 0.83 with that haste, and 0.14 without."}}, "RPBE": {"outcomes": {"50 to 425 °C": "no growth of NiAl", "450 to 650 °C": "no growth of NiAl, with solid Al2O3 favoured"}, "°C": [100, 150, 200, 250, 300, 350, 400], "Ni in a cycle": [0, 0, 0, 0, 0, 0, 0], "Al in a cycle": [0, 0, 0, 0, 0, 0, 0], "Ni from the precursor alone, with no sink for its carbon": [0, 0, 0, 0, 0, 0, 0], "Ni from the precursor alone, if its residues can form solids, and its carbon graphite, with no barrier": [0, 0, 0, 0, 0, 0, 0], "C left in broken ligands by its first dose": [0, 0, 0, 0, 0, 0, 0], "at_400_°C_where_the_cycles_give_no_growth": {"left_on_each_nm2": {"O*": 0.64}, "most_limiting_step": "The face is still slowly filling with O, of which the doses remove less than they bring."}}, "rev-vdW-DF2, if every adsorbate crowds every other": {"50 °C": "no growth of NiAl, with solid Al2O3 favoured", "75 to 100 °C": "no growth of NiAl, with solid C favoured", "125 to 650 °C": "no growth of NiAl, with solid Al2O3 favoured"}}, "one_simulated_cycle": {"about": "The mean of the last 25 of the 100 cycles, which swing, of rev-vdW-DF2's simulation at 150 °C, on each nm². Only the largest amounts are given.", "doses": [{"dose": "Ni(acac)2", "gases_given_off_less_taken_up": {"Ni(acac)2(g)": -0.24, "Al(CH3CH(CH2)CH3)3(g)": 0.13, "CH3C(CH2)CH3(g)": 0.062, "H2(g)": 0.045, "Al(CH3CH(CH2)CH3)2(acac)(g)": 0.033, "CH3CCC(CH3)O(g)": 0.0098}, "left_after_its_purge": {"O*": 6.8, "Al(acac)*": 0.92, "Al(CH3CH(CH2)CH3)(acac)*": 0.84, "Ni*": 0.31, "CCCHCC*": 0.27, "CH3CCCCH3*": 0.27}, "change_in_solids": {"Ni(s)": 0.24}}, {"dose": "Al(CH3CH(CH2)CH3)3", "gases_given_off_less_taken_up": {"Al(CH3CH(CH2)CH3)3(g)": -0.6, "Al(CH3CH(CH2)CH3)2(acac)(g)": 0.43, "CH3C(CH2)CH3(g)": 0.39, "H2(g)": 0.19, "CH3CCH(g)": 0.0074, "C2H2(g)": 0.0057}, "left_after_its_purge": {"O*": 6.8, "Al(CH3CH(CH2)CH3)*": 0.85, "Al(CH3CH(CH2)CH3)(acac)*": 0.78, "Al(acac)*": 0.55, "Ni*": 0.31, "CCCHCC*": 0.27}, "change_in_solids": {}}]}, "simulated_window_up_to_400_°C": {"rev-vdW-DF2": "none", "r²SCAN+rVV10": "none", "optB88-vdW": "none", "RPBE": "none", "agreement": "No functional has one.", "rev-vdW-DF2, if every adsorbate crowds every other": "none", "self-limited growth, without the window's other conditions": {"rev-vdW-DF2": "150 °C", "r²SCAN+rVV10": "none", "optB88-vdW": "100 to 225 °C", "RPBE": "none"}}}